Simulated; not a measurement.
{"formula": "Hg3PaSe2F6", "space_group": "C2/m", "property": "relaxed structure and formation energy", "method": {"name": "r²SCAN+rVV10", "program": "dft", "known_error": "On compounds of Pa to Cm in our tests, with or without rVV10, it missed over 50 measured formation enthalpies by 0.07 to 0.08 eV per atom and 147 volumes by 2.2% on average. Its competing phases and elements may have used any of our builds. Put on one zero, their energies agreed within 0.13 meV per atom in nine of ten, but about one magnetic run in fifty ended in another state."}, "notes": ["DFT took every step of the relaxation. No distortion of lower symmetry was looked for, except any that an order of spins or orbitals brings, so the crystal may be unstable against one.", "The values with spin–orbit coupling rest on a further run, with no atom moved and the spins started along c. All the others leave it out. With Pa to Cm we haven't tested the coupling's effect on the formation energy against measurement, and it can differ much between functionals and between programs.", "The hull is built from a list of measured and predicted phases of these elements, in the same method. Most of those were relaxed by a learned potential and then loosely by DFT, which in a few left the potential's cell as it was.", "In our tests the cohesive energies of Th to Cm missed by up to 1 eV per atom.", "A label such as Hg1 counts that element's sites, in the structure's order.", "Our list of phases has no other structure of this formula, so none was compared.", "Few compounds of Pa have been made, so a missing competing phase is likelier than usual.", "Protactinium has no stable isotope, so this crystal is radioactive.", "Its gap is called direct or indirect in the zone of the magnetic cell, which is twice as large as the crystal's primitive cell and folds its bands.", "r²SCAN+rVV10 can choose the wrong magnetic order, or give one to a crystal that really has none."], "caution": "Some of these results are doubtful; see the notes after them.", "structure": {"cell": {"a": 14.848, "b": 7.778, "c": 4.046, "beta": 97.69}, "sites": [["Hg", "2a", 0, 0, 0], ["Hg", "4e", 0.25, 0.25, 0], ["Pa", "2d", 0, 0.5, 0.5], ["Se", "4i", 0.1879, 0, 0.281], ["F", "4i", 0.4186, 0, 0.9537], ["F", "8j", 0.0892, 0.2896, 0.5545]], "relaxed_in": "r²SCAN+rVV10", "before_relaxation": {"source": "a calculated one from the Alexandria database", "space_group": "C2/m", "cell": {"a": 15.561, "b": 8.012, "c": 4.125, "beta": 97.92}, "sites": [["Hg", "2a", 0, 0, 0], ["Hg", "4e", 0.25, 0.25, 0], ["Pa", "2d", 0, 0.5, 0.5], ["Se", "4i", 0.1833, 0, 0.2507], ["F", "4i", 0.4227, 0, 0.9559], ["F", "8j", 0.0868, 0.2961, 0.5505]]}}, "values": {"formation_energy_eV_per_atom": -2.306, "energy_above_hull_meV_per_atom": 35, "cohesive_energy_eV_per_atom": 3.96, "band_gap_eV": 0.27, "gap_is_direct": false, "least_direct_gap_eV": 0.31, "density_g_per_cm3": 7.92, "volume_Å3_per_atom": 19.29, "magnetic_order": "antiferromagnetic", "kind_of_order_is_decided_in_this_method": true, "net_moment_μB_per_formula_unit": 0.0, "formation_energy_with_spin_orbit_eV_per_atom": -2.311, "band_gap_with_spin_orbit_eV": 0.23, "dimensions_of_bonding": 2, "is_polar": false, "nearest_neighbours_Å": {"Pa–F": 2.1, "Hg–Se": 2.49}, "neighbours": {"Hg1": "2 Se at 2.87 Å (180° apart) [2 more Se at 4.29 Å]", "Hg2": "2 Se at 2.49 Å (180° apart) [2 more Se at 3.52 Å]", "Pa": "8 F (4 at 2.10, 2 at 2.33 and 2 at 2.37 Å) [PaF₈ cube]", "Se": "3 Hg (2 at 2.49 and 1 at 2.87 Å, the nearest two 103° apart)", "F1": "2 Pa at 2.33 and 2.37 Å (119° apart)", "F2": "1 Pa at 2.10 Å"}, "shortest_distances_of_other_pairs_Å": {"Hg–Hg": 3.89}, "lowest_mixture_of_other_formulas": [{"formula": "Hg2PaF7", "space_group": "Cc", "share_of_atoms": 0.417, "formation_energy_eV_per_atom": -2.988, "structure_is_by_analogy": true}, {"formula": "HgSe", "space_group": "P3_221", "share_of_atoms": 0.333, "formation_energy_eV_per_atom": -0.254, "structure_is_from": "the Materials Project"}, {"formula": "PaF5", "space_group": "I-42d", "share_of_atoms": 0.25, "formation_energy_eV_per_atom": -4.044, "structure_is_from": "our own calculations"}], "energy_above_that_mixture_meV_per_atom": 35}, "notes_on_the_results": {"notes": ["Through its 8 F, Pa shares edges with 2 Pa. That count leaves out Hg and Se.", "The strongest bonds, judged by their lengths, form layers and chains, and the shortest contact between those is Hg–F at 2.81 Å.", "Started from a learned potential's guess instead, DFT relaxes the crystal into another form, which isn't clearly lower.", "The formation energy is relative to solid Hg, tetragonal Pa, trigonal Se and F₂ molecules.", "The HgSe in the mixture lies 24 meV per atom below its usual form, which is in space group F-43m (COD 9000047).", "Spin–orbit coupling changes the gap by at most a third, and on average narrows the direct gaps by under a third of the least one, so the bands are taken not to be inverted by it. Its band edges weren't searched for again with spin–orbit coupling, so its gap with that may be too wide.", "In r²SCAN+rVV10, a gap as narrow as this crystal's is often half the real one, or less."]}, "run_times": {"relaxation_and_ground_state": ["The learned potential PET-MAD, first guess at the structure, which DFT may not use (12 atoms): 17 s on 4 vCPUs (Intel Xeon).", "r²SCAN+rVV10 single point, 4 runs (12 atoms): from 10 s (80 k-points, light settings) to 26 s (36 k-points, spin-polarised) on 4 vCPUs (Intel Xeon), summing to 62 s.", "r²SCAN+rVV10 single point, 15 runs (spin-polarised, light settings): from 5 s (12 atoms, 80 k-points) to 25 s (24 atoms, 48 k-points) on 16 vCPUs, summing to 3.3 min.", "r²SCAN+rVV10 relaxation, 13 runs: from 17 s (12 atoms, 64 k-points, spin-polarised, 7 steps) to 3.2 min (24 atoms, 96 k-points, spin-polarised, 8 steps) on 16 vCPUs, summing to 14 min.", "r²SCAN+rVV10 single point with band energies, 4 runs (24 atoms, spin-polarised): from 21 s (36 k-points, bands at 12 k-points) to 3.8 min (240 k-points, bands at 17 k-points) on 16 vCPUs (Intel Xeon), summing to 6.4 min.", "r²SCAN+rVV10+SOC single point with band energies (24 atoms, 36 k-points, bands at 12 k-points): 69 s on 16 vCPUs (Intel Xeon).", "Together these used 6.6 vCPU-hours."]}}